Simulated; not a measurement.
{"formula": "Rb2KYF6", "space_group": "P2_1/c", "property": "lattice thermal conductivity", "of": {"temperature_K": 600}, "method": {"name": "the phonons' Boltzmann equation with three-phonon, four-phonon and isotope scattering, and wave-like tunnelling between branches, on forces from r²SCAN", "program": "The DFT code, phono3py 4.13 and FourPhonon 1.3, with our own scripts for the force constants", "known_error": "In our tests near 300 K, some in PBEsol, crystals that were too anharmonic for this method or had imaginary modes came out at 0.3 to 4 times the measured value."}, "notes": ["The crystal is taken as perfectly ordered, and any mixing of its elements on one kind of site, as in a solid solution, would usually lower the conductivity, and greatly if their masses differ widely.", "An element's sites are numbered in the order in which the structure lists them.", "Wavevectors q are in the reciprocal axes of the conventional cell.", "The remaining notes are on the crystal's structure and ground state.", "The gap of a halide in r²SCAN is typically 25 to 35% too narrow, by our tests."], "caution": "Some of these results are doubtful; see the notes after them.", "structure": {"cell": {"a": 6.472, "b": 6.643, "c": 11.202, "beta": 124.93}, "sites": [["Rb", "4e", 0.2349, 0.0454, 0.7482], ["K", "2a", 0, 0, 0], ["Y", "2d", 0.5, 0, 0.5], ["F", "4e", 0.1891, 0.1864, 0.4582], ["F", "4e", 0.2633, 0.7349, 0.4456], ["F", "4e", 0.3643, 0.0376, 0.2735]], "relaxed_in": "r²SCAN", "starting_structure": "a calculated one from the Materials Project"}, "values": {"conductivity_W_per_m_K": null}, "ground_state": {"method": "r²SCAN", "program": "dft", "energy_above_hull_meV_per_atom": 5, "magnetic_order": "none"}, "notes_on_the_results": {"notes": ["The conductivity isn't settled, since in displacements as large as thermal motion's at 600 K the cubic forces are 37.8% of the harmonic ones, and we trust force constants of the lattice at rest only up to 30%. The fitted force constants give no imaginary phonon.", "Its phonons' widths are on average 55.4% of their frequencies, counting none as over 100%, where we trust this perturbation theory only up to 8%. Without four-phonon scattering, whose calculated rates are unsure once they are so high, the mean width would be 22.4%. The solution itself came to 0.45 W/(m K), as a mean over directions. That and the figures below may be far off, and count as no values. In our tests, crystals that were too anharmonic mostly came out at 0.4 to 0.9 times their measured conductivities, but CuI at 4 times. The force constants were fitted to the forces in 70 randomly displaced supercells, with Born charges found by perturbation theory with r²SCAN.", "By direction, the solution came to 0.45 W/(m K) along a, 0.44 along b and 0.46 along c.", "The heat capacity is 2.05 MJ/(m³ K). In displacements as large as classical thermal motion's, the cubic forces are 38% of the harmonic ones. The strongest bonds set that figure, which says little of a loosely held atom. Over all the modes, most of which carry little heat, the phonons' widths are on average 55.4% of their frequencies, and would be 22.4% without four-phonon scattering. Four-phonon collisions make 51% of the scattering of those that carry the heat.", "Half of the heat is carried by phonons below 28 cm⁻¹, and nine tenths below 391, in a spectrum that reaches 465 and whose widest gap runs from 249 to 368. Half is carried by free paths of over 1.4 nm, in modes that hold 0.36% of the heat capacity. Half is carried by phonons that are faster than 1.7 km/s, and half by those that live longer than 0.62 ps. These medians follow whichever modes still carry the heat, so more scattering can raise them.", "By frequency, in steps of 50 cm⁻¹ from zero, the shares of the heat are 65, 6, 7, 6, 5, 0, 0, 2 and 8%. By branch, counted from the lowest at each wavevector, the first 6 carry 18, 27, 19, 1, 0 and 0%, and the other 54 together 35%.", "These are the 8 modes with the largest shares of the heat on this mesh of 315 wavevectors, each with its number of equivalent wavevectors, its frequency, speed and lifetime, and their joint share: branch 3 at q = (1/9, 0, −1/5), ×2, 24 cm⁻¹, 3.4 km/s, 1.9 ps, 4.2%; branch 2 at q = (0, 0, 1/5), ×2, 14 cm⁻¹, 1.9 km/s, 5.3 ps, 4.1%; branch 3 at q = (0, 1/7, 0), ×2, 27 cm⁻¹, 3.5 km/s, 1.4 ps, 3.9%; branch 1 at q = (0, 1/7, 0), ×2, 13 cm⁻¹, 1.8 km/s, 5.3 ps, 3.8%; branch 3 at q = (0, 0, 1/5), ×2, 28 cm⁻¹, 3.6 km/s, 1.3 ps, 3.6%; branch 2 at q = (0, 1/7, 0), ×2, 15 cm⁻¹, 2.0 km/s, 3.3 ps, 3.2%; branch 2 at q = (1/9, 1/7, −1/5), ×4, 17 cm⁻¹, 1.7 km/s, 2.9 ps, 3.0%; branch 3 at q = (1/9, 0, 0), ×2, 26 cm⁻¹, 3.6 km/s, 1.0 ps, 2.7%. The modes nearest Γ also stand for the longer waves that the mesh misses, so their shares, and those of the lowest frequencies, depend on the mesh. The four-phonon rates are sampled at random, so the lifetime and share of a mode that is scattered mostly that way can be far off.", "It would be 21% higher without four-phonon scattering, the same with one isotope of each element, and the same by relaxation times, which treat every collision as resisting the flow. Tunnelling between modes gives 87% of it, or 0.39 W/(m K), which is left out of the shares of the heat above. Our own correction for the longest sound waves, which phono3py's mesh samples poorly, gives 2% of the conductivity. In grains of 100 nm, whose walls scatter every phonon, it is 0.45 W/(m K), or 100% as much. That includes 0.39 W/(m K) of tunnelling, which was calculated again with the walls' scattering added to the modes' widths. Of the heat in those grains, tunnelling aside, half is carried below 28 cm⁻¹ and nine tenths below 393, and the lowest three branches carry 62%. With tunnelling, the conductivity within such a grain is 0.45 W/(m K) along a, 0.44 along b and 0.45 along c. Tunnelling isn't calculated again for the mean values without four-phonon scattering and with one isotope of each element, but is held at 0.39 W/(m K).", "By the fitted force constants, the lowest optical mode at Γ is 39 cm⁻¹, with 46% of its kinetic energy on Rb, 31% on F (17% on F1 and 12% on F2) and 20% on Y; and the lowest mode of the waves that double the cell, at q = (1/2, 0, 0), is 23 cm⁻¹, with 60% of its kinetic energy on F (24% on F2 and 24% on F3) and 31% on Rb. Under 40 cm⁻¹ the fit can be off by tens of cm⁻¹, and can hide a weak instability. A mode can be low because its atoms are heavy, so these shares needn't show which atom is held most loosely.", "At 600 K its phonons are strongly damped. Heat then also shifts their frequencies, which is left out, and can change the value by a third or more.", "A separate calculation of its harmonic spectrum, by frozen waves, found no imaginary mode at its own wavevectors."]}, "run_times": {"this_property": ["Drawing of randomly displaced supercells: 2 s on 4 vCPUs (AMD EPYC).", "r²SCAN single point, 74 runs: from 8 s (60 atoms, 4 k-points) to 27 s (100 atoms, 6 k-points) on 16 vCPUs (AMD EPYC), summing to 15 min.", "r²SCAN DFPT permittivity and Born charges with their ground state (20 atoms, 24 k-points, further k-points of its own for the field's response): 23 s on 4 vCPUs (AMD EPYC 9R45).", "phono3py and FourPhonon, phonon Boltzmann transport with three-phonon scattering and randomly sampled four-phonon processes, after a fit of force constants to given forces (20 atoms, 315 three-phonon q-points): 4.3 min on 16 vCPUs (AMD EPYC).", "Together these used 5.2 vCPU-hours."]}}